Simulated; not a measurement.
{"formula": "MgB4", "space_group": "Pnma", "property": "the cohesive energy", "method": {"name": "diffusion Monte Carlo on cohesion, starting from the crystal as relaxed in r²SCAN", "program": "QMCPACK 4.4.0; Quantum ESPRESSO 7.5", "as_run": ["QMCPACK calculated the energy by diffusion Monte Carlo, with the nodes of LDA's orbitals, for the structure that r²SCAN relaxed, and moved no atom."], "by_quantity": ["cohesive energy: diffusion Monte Carlo"], "in_general": "Fixed-node diffusion Monte Carlo on LDA's orbitals with ccECP pseudopotentials, extrapolated from two supercells and two time steps, without vibrations or spin–orbit coupling. In our tests this set-up missed twelve simple crystals' measurements without zero-point energy (Goldzak et al., 2022) by 0.05 eV per atom on average and 0.12 at most. r²SCAN's average was 0.06. This set-up missed some compounds of Ti or later groups' metals by up to 0.8. Quantum ESPRESSO gives the crystal's orbitals and size corrections, and QMCPACK its energy. The free atoms are QMCPACK's on PySCF's orbitals, or PySCF's alone for H, Li, Be, Na and Mg. Our own scripts extrapolate the energies.", "caveats": ["The error is that of the walks' statistics and of the extrapolation from two supercells to an endless crystal, with an allowance for the fixed nodes and the pseudopotentials. That allowance, 0.06 eV per atom, mostly cancels between two forms of one formula. But a run scatters by about 0.02, or about its statistical error where that is larger, and such scatter doesn't cancel."]}, "notes": ["QMCPACK calculated the energy by diffusion Monte Carlo, with the nodes of LDA's orbitals, for the structure that r²SCAN relaxed, and moved no atom.", "The error is that of the walks' statistics and of the extrapolation from two supercells to an endless crystal, with an allowance for the fixed nodes and the pseudopotentials. That allowance, 0.06 eV per atom, mostly cancels between two forms of one formula. But a run scatters by about 0.02, or about its statistical error where that is larger, and such scatter doesn't cancel. The statistical error is a chosen aim, which longer walks would lower."], "structure": {"cell": {"a": 5.484, "b": 4.38, "c": 7.398}, "sites": [["Mg", "4c", 0.0431, 0.25, 0.1387], ["B", "4c", 0.0521, 0.25, 0.6478], ["B", "4c", 0.2214, 0.25, 0.8477], ["B", "8d", 0.1328, 0.0581, 0.4372]], "relaxed_in": "r²SCAN", "starting_structure": "a measured one from the Crystallography Open Database"}, "values": {"cohesive_energy_by_diffusion_Monte_Carlo_in_eV_per_atom": 5.26, "correction_by_diffusion_Monte_Carlo_to_the_cohesive_energy_in_eV_per_atom": -0.21}, "notes_on_the_results": {"notes": ["Cohesive energy by diffusion Monte Carlo: 5.26 ± 0.07 eV per atom, from free atoms with the same pseudopotentials, without zero-point motion.", "r²SCAN itself gives 5.47 eV per atom, so the correction by diffusion Monte Carlo is −0.21 ± 0.07.", "The walks were in supercells of 20 and 80 atoms at a time step of 0.025 Ha⁻¹, and in the smaller at 0.05 too. Their cohesive energies were first corrected in LDA, by +0.052 and +0.002 eV per atom for their k-points, and by −0.346 and −0.087 for their size, after Kwee, Zhang and Krakauer (2008). The extrapolation to an endless crystal then changes the larger's by +0.006, and that to no time step by −0.004. The walks' statistics alone give an error of 0.011."], "on_the_method": {"uncertainty_of_the_calculation": {"cohesive energy": "0.07 eV per atom"}}}, "run_times": {"this_calculation": ["Quantum ESPRESSO, LDA ground states without and with the KZK finite-size correction (20 atoms, 96 k-points, 140 Ry cutoff): 43 s on 16 vCPUs (AMD EPYC)."]}}